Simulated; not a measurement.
{"formula": "TiRuSi", "space_group": "Ima2", "property": "Bader charges", "method": {"name": "r²SCAN, with Bader's analysis of the density", "program": "our DFT code", "known_error": "In our tests on over 100 crystals, our DFT code's and VASP's mean charges of an element differed by 0.01 e in the median, and by about 0.3 e at most, in perchlorates, where our DFT code's match a calculation with all the electrons."}, "notes": ["Sites are numbered by element in the order of the structure's list, and are given only where an element's atoms differ by 0.05 e or more.", "A Bader charge is not an oxidation state: in a salt it's usually smaller, and in an alloy it also counts how the atoms share the space.", "Our own script averages the atoms' charges, and gives any maximum of the density on a bond between two like atoms of a non-metal or metalloid to those atoms.", "Electrons between the atoms, as in an electride, count as an atom's unless the density has a maximum there."], "caution": "The crystal's structure or ground state is in some doubt; see the notes after the results.", "structure": {"cell": {"a": 7.056, "b": 11.141, "c": 6.458}, "sites": [["Ti", "4b", 0.25, 0.004, 0], ["Ti", "4b", 0.25, 0.2238, 0.3526], ["Ti", "4b", 0.25, 0.6954, 0.8797], ["Ru", "4a", 0, 0, 0.3294], ["Ru", "8c", 0.035, 0.6263, 0.2071], ["Si", "4b", 0.25, 0.031, 0.5902], ["Si", "8c", 0.0072, 0.6675, 0.5786]], "relaxed_in": "r²SCAN", "starting_structure": "a measured one from the Crystallography Open Database"}, "values": {"mean_charges_e": {"Ti": 1.46, "Ru": -1.03, "Si": -0.43}, "charges_of_unlike_sites_e": {"Ru1": -0.97, "Ru2": -1.07, "Si1": 0.15, "Si2": -0.72}, "mean_basin_volumes_Å3": {"Ti": 9.6, "Ru": 18.0, "Si": 14.7}}, "ground_state": {"method": "r²SCAN", "program": "our DFT code", "energy_above_hull_meV_per_atom": 0, "magnetic_order": "none"}, "notes_on_the_results": {"notes": ["The remaining notes are on the crystal's structure and ground state.", "Learned potentials relaxed some other structures of this formula and put them higher, and DFT didn't calculate them, so one may still be lower."]}, "run_times": {"this_property": ["Our DFT code, r²SCAN single point with Bader charges (18 atoms, 384 k-points): 32 s on 16 vCPUs (AMD EPYC)."]}}